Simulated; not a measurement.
{"formula": "LaScTeO6", "space_group": "P-31c", "property": "spin–orbit splittings at the band edges", "method": {"name": "r²SCAN with spin–orbit coupling", "program": "dft", "known_error": "In our tests on 11 semiconductors with no atom heavier than tellurium, r²SCAN's split-off energies were typically 5% under the measured ones (in Carrier and Wei, arXiv:cond-mat/0403409), while its gaps are usually too narrow, and its spin splittings have had only one test against measurement (Sakano et al., arXiv:1205.3005)."}, "notes": ["The bands, and so the gap, were made self-consistent with spin–orbit coupling, with no atom moved.", "The crystal has an inversion, which with time reversal keeps every level twofold, so no band's spins are split.", "The remaining notes are on the crystal's structure and ground state.", "The gap in r²SCAN is typically 20 to 30% too narrow, by our tests."], "structure": {"cell": {"a": 5.348, "c": 10.247}, "sites": [["La", "2b", 0, 0, 0], ["Sc", "2c", "1/3", "2/3", 0.25], ["Te", "2d", "2/3", "1/3", 0.25], ["O", "12i", 0.0249, 0.3809, 0.6437]], "relaxed_in": "r²SCAN", "starting_structure": "a calculated one from the Alexandria database"}, "values": {"r²SCAN_gap_without_the_coupling_eV": 4.15, "r²SCAN_gap_with_the_coupling_eV": 4.16, "valence_top_at": "M", "conduction_bottom_at": "Γ", "valence_spin_splitting_meV": 0, "valence_spin_splitting_coefficient_α_eV_Å": 0, "conduction_spin_splitting_meV": 0, "conduction_spin_splitting_coefficient_α_eV_Å": 0}, "ground_state": {"method": "r²SCAN", "program": "dft", "energy_above_hull_meV_per_atom": 7, "magnetic_order": "none"}, "notes_on_the_results": {"notes": ["Without the coupling, neither edge is a threefold level that lies clear of the other bands, so no split-off energy is given."]}, "run_times": {"this_property": ["r²SCAN+SOC single point with band energies (18 atoms, 48 k-points, with a search for the band edges over many further k-points): 22 s on 16 vCPUs (AMD EPYC)."]}}